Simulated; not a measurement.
{"material": "amorphous Hf₈₂Ta₁₈ oxide", "family": "optical oxide films and glasses", "design": {"base": "Hf", "second": "Ta", "second_percent": 18, "third": null, "third_percent": 0, "fourth": null, "fourth_percent": 0}, "nominal_atomic_percent": {"Hf": 26.54, "O": 67.64, "Ta": 5.83}, "method": "One cell of this glass, which learned potentials quenched from the melt and DFT then relaxed. One cell's values scatter about the glass's. Springs kept the hot anions from pairing. So fast a quench leaves more disorder than a real glass has, and the composition may really crystallise or unmix. VASP then calculated the cells in r²SCAN+rVV10 at one k-point, without spin. A learned potential proposes how the ions follow a strain or a field, and directions in which it slides are pinned. That can leave one cell's modulus a fifth too high. The moduli are Voigt's averages, an upper bound. Neighbours are counted within 1.32 times the cation's usual distance to its three nearest anions, and their means are over the cations. The mean bond length averages each kind of bond's median. The formation energy is from the elements' crystals and molecules, with no correction. The electrons' responses are plain r²SCAN's. The spectrum is of independent electrons on a finer mesh, with the empty bands raised by HSE06's shift. Tauc's line is fitted where α is 30,000 to 200,000 per cm, and no gap is given where it ends well below the cells' lowest transitions. The index is at 633 nm, from ε∞ in a finite field, with that spectrum's dispersion.", "check_against_measurements": {"summary": "Against measurements on dense films and bulk glasses of oxides and oxynitrides, this method's mean error, and its root-mean-square error in a change, were: density 1% low and 5% (45 cases); Young's modulus 18% low and 21% (29 cases); index 1% high and 3% (34 cases); dielectric constant κ 3% low and 37% (76 cases); Tauc gap 13% low and 23% (31 cases, and 1 with no value). Over amorphous materials of all sorts, they were 1% high and 2% for 50 bond lengths, and 1% high and 13% for 53 coordination numbers. No formation energy or thermal conductivity was compared.", "properties": {"density": {"bar": "met", "least_change_taken_as_resolved": "12%"}, "Young's modulus": {"bar": "missed, with an error in a change of 21% (23% among films), against a bar of 11% and 64% for predicting no change", "least_change_taken_as_resolved": "26%"}, "refractive index": {"bar": "missed, with an error in a change of 4.1% among films, against a bar of 3.5% and 19% for predicting no change", "least_change_taken_as_resolved": "7%"}, "dielectric constant κ": {"bar": "missed, with an error in a change of 37% (45% among films), against a bar of 15% and 90% for predicting no change", "least_change_taken_as_resolved": "57%"}, "Tauc gap": {"bar": "missed, with an error in a change of 23%, against a bar of 9% and 39% for predicting no change", "least_change_taken_as_resolved": "26%"}, "mean bond length": {"bar": "missed, with an error in a change of 2.7% among films, against a bar of 2% and 22% for predicting no change", "least_change_taken_as_resolved": "4%"}, "mean coordination number": {"bar": "missed, with an error in a change of 13% (15% among films), against a bar of 10% and 69% for predicting no change", "least_change_taken_as_resolved": "17%"}}}, "atoms_in_the_cell": {"Hf": 27, "O": 69, "Ta": 6}, "density_g_per_cm3": 9.34, "youngs_modulus_gpa": 159.044, "mean_coordination": 6.394, "mean_bond_length_angstrom": 2.095, "formation_energy_ev_per_atom": -3.589, "bulk_modulus_gpa": 130.105, "shear_modulus_gpa": 61.347, "failures": [], "structure_from_the_learned_potential": {"cubic_cell_side_angstrom": 10.855, "positions_angstrom": {"Hf": [[10.182, 4.106, 4.154], [3.369, 6.764, 7.379], [5.778, 1.073, 7.129], [9.055, 3.031, 7.036], [8.477, 10.369, 6.138], [4.711, 10.147, 2.158], [5.345, 6.379, 2.698], [2.23, 5.056, 3.07], [7.683, 4.803, 10.586], [2.528, 8.357, 3.988], [10.587, 9.362, 1.189], [5.368, 8.832, 5.857], [3.805, 4.819, 0.093], [5.557, 7.036, 9.647], [1.086, 4.066, 8.39], [3.851, 3.457, 6.475], [10.453, 0.617, 3.686], [2.658, 7.719, 0.306], [7.794, 9.906, 9.28], [5.625, 1.767, 10.308], [7.697, 7.942, 1.139], [8.96, 2.13, 1.161], [3.303, 1.911, 3.65], [0.297, 9.02, 7.087], [6.839, 1.756, 4.177], [1.288, 1.378, 6.206], [6.613, 5.333, 5.506]], "O": [[10.664, 10.744, 5.805], [10.182, 7.576, 8.028], [4.356, 10.352, 7.424], [3.482, 3.746, 4.437], [3.407, 1.471, 5.703], [5.176, 7.642, 7.769], [4.883, 5.251, 6.569], [8.947, 9.137, 0.014], [8.52, 0.557, 4.358], [5.149, 1.1, 3.294], [9.457, 3.959, 0.457], [0.48, 9.581, 3.172], [5.798, 2.684, 5.723], [7.898, 1.37, 7.014], [1.053, 7.03, 3.227], [5.621, 4.979, 9.967], [7.666, 6.498, 9.315], [7.223, 9.338, 7.391], [6.375, 10.717, 5.445], [2.394, 5.047, 7.225], [2.183, 3.689, 10.11], [0.513, 1.773, 0.016], [7.539, 2.358, 2.487], [0.025, 5.382, 9.576], [1.307, 10.849, 7.853], [10.128, 2.484, 2.891], [9.139, 6.438, 0.636], [1.506, 1.121, 4.171], [5.686, 0.279, 0.721], [4.192, 4.806, 2.045], [4.25, 9.566, 4.119], [2.073, 5.76, 0.91], [0.959, 8.172, 5.414], [6.82, 6.109, 1.172], [2.199, 3.056, 2.146], [8.043, 6.266, 6.606], [6.579, 8.633, 10.33], [0.591, 7.623, 0.505], [10.67, 2.248, 8.247], [9.596, 10.232, 8.124], [0.174, 4.821, 2.309], [2.187, 2.654, 7.443], [8.243, 3.771, 5.321], [6.076, 8.521, 2.247], [9.781, 0.287, 1.768], [10.517, 2.48, 5.586], [6.323, 4.962, 3.648], [3.018, 8.86, 1.911], [3.405, 6.426, 9.426], [9.5, 6.073, 4.235], [8.325, 4.163, 8.598], [3.064, 0.828, 9.838], [3.495, 8.016, 5.828], [4.491, 6.895, 0.677], [8.958, 0.827, 10.137], [4.89, 2.481, 8.208], [3.503, 6.658, 3.596], [0.731, 10.089, 10.34], [9.316, 8.643, 5.493], [3.027, 0.687, 1.786], [4.194, 2.8, 0.371], [10.34, 4.742, 7.143], [6.406, 0.453, 8.988], [3.746, 9.034, 10.033], [1.114, 4.562, 4.65], [2.091, 8.461, 8.021], [7.198, 2.816, 10.819], [6.09, 7.272, 4.866], [9.206, 8.321, 2.527]], "Ta": [[3.031, 10.144, 8.724], [10.277, 7.722, 4.056], [10.807, 5.647, 0.619], [2.383, 2.013, 0.532], [9.116, 6.038, 8.04], [10.68, 0.657, 9.421]]}}, "structure_relaxed_by_dft": {"cubic_cell_side_angstrom": 10.761, "positions_angstrom": {"Hf": [[10.046, 4.013, 4.032], [3.258, 6.735, 7.341], [5.569, 1.115, 6.914], [8.936, 2.965, 7.0], [8.277, 10.347, 5.998], [4.78, 10.073, 2.184], [5.345, 6.227, 2.742], [2.191, 5.011, 3.071], [7.659, 4.703, 10.59], [2.503, 8.334, 3.92], [10.487, 9.286, 1.14], [5.339, 8.68, 5.868], [3.787, 4.721, 0.123], [5.499, 6.929, 9.57], [1.006, 4.03, 8.338], [3.767, 3.504, 6.488], [10.331, 0.59, 3.673], [2.674, 7.631, 0.345], [7.654, 9.796, 9.162], [5.632, 1.756, 10.149], [7.642, 7.829, 1.1], [9.119, 2.114, 1.067], [3.368, 1.883, 3.654], [0.214, 8.964, 6.966], [6.886, 2.437, 3.95], [1.262, 1.36, 6.136], [6.483, 5.2, 5.576]], "O": [[10.492, 10.694, 5.733], [9.987, 7.571, 7.915], [4.226, 10.206, 7.325], [3.377, 3.727, 4.468], [3.599, 1.473, 5.728], [5.097, 7.584, 7.713], [4.768, 5.279, 6.643], [8.881, 8.994, 10.699], [8.335, 0.866, 4.303], [5.302, 1.346, 3.248], [9.587, 3.883, 0.205], [0.521, 9.506, 3.095], [5.793, 2.92, 5.76], [7.743, 1.356, 6.98], [1.041, 6.964, 3.161], [5.618, 4.863, 9.94], [7.611, 6.424, 9.339], [7.199, 9.126, 7.317], [6.266, 10.485, 5.47], [2.289, 5.02, 7.176], [2.048, 3.637, 10.096], [0.435, 1.655, 0.109], [7.993, 3.039, 2.476], [0.049, 5.511, 9.378], [1.251, 10.745, 7.745], [10.356, 2.357, 2.781], [9.08, 6.301, 0.678], [1.59, 1.015, 4.191], [5.701, 0.278, 0.688], [4.193, 4.673, 2.07], [4.184, 9.597, 4.107], [2.084, 5.689, 0.935], [0.921, 8.104, 5.331], [6.81, 5.969, 1.287], [2.221, 3.017, 2.164], [7.896, 6.194, 6.589], [6.472, 8.536, 10.253], [0.609, 7.549, 0.51], [10.543, 2.23, 8.205], [9.473, 10.175, 8.024], [0.154, 4.746, 2.26], [2.13, 2.625, 7.38], [8.172, 3.735, 5.262], [6.058, 8.416, 2.263], [9.528, 0.206, 1.806], [10.417, 2.455, 5.518], [6.2, 4.614, 3.716], [3.081, 8.825, 1.873], [3.385, 6.308, 9.378], [9.347, 5.985, 4.143], [8.205, 4.093, 8.542], [2.964, 0.795, 9.764], [3.442, 7.919, 5.745], [4.495, 6.769, 0.717], [8.849, 0.779, 10.034], [4.802, 2.494, 8.166], [3.475, 6.621, 3.504], [0.772, 9.951, 10.195], [9.189, 8.627, 5.359], [3.092, 0.679, 1.825], [4.151, 2.712, 0.319], [10.194, 4.679, 7.07], [6.221, 0.391, 8.794], [3.749, 8.879, 9.907], [1.017, 4.583, 4.622], [1.989, 8.36, 7.957], [7.232, 2.708, 0.05], [5.973, 7.056, 4.769], [9.129, 8.249, 2.461]], "Ta": [[2.952, 10.009, 8.664], [10.16, 7.619, 3.986], [0.017, 5.565, 0.564], [2.341, 1.95, 0.568], [9.023, 5.984, 8.003], [10.561, 0.588, 9.284]]}}, "run_times": ["melt and quench on the learned potential PET-MAD-S 1.6, 6 runs (102 atoms): 4,979 to 10,414 s each on 4 vCPUs (AMD EPYC).", "r²SCAN+rVV10 relaxation in VASP, 6 runs (102 atoms): 305 to 1,358 s each on 16 vCPUs (AMD EPYC, Intel Xeon).", "r²SCAN response to a field in VASP, 4 runs (102 atoms): 1,003 to 1,669 s each on 16 vCPUs (AMD EPYC, Intel Xeon).", "r²SCAN+rVV10 force constants in VASP, 4 runs (102 atoms): 524 to 686 s each on 16 vCPUs (AMD EPYC, Intel Xeon).", "r²SCAN+rVV10 elastic constants in VASP, 6 runs (102 atoms): 824 to 1,293 s each on 16 vCPUs (AMD EPYC, Intel Xeon).", "HSE06 levels in VASP, 4 runs (102 atoms): 230 to 317 s each on 16 vCPUs (AMD EPYC, Intel Xeon).", "r²SCAN optical spectrum in VASP, 4 runs (102 atoms): 534 to 1,131 s each on 16 vCPUs (AMD EPYC, Intel Xeon)."]}